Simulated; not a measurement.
{"material": "amorphous SiO₂/largely crystalline HfO₂ with an oxide layer of 50% Ra and 50% Zr", "family": "dipole layers between amorphous silica and largely crystalline hafnia", "design": {"dopant": "Zr", "codopant": "Ra", "share": 50}, "added_cations_1e14_per_cm2": {"Ra": 3.63, "Zr": 3.63}, "method": "Learned potentials made this structure. NEP89 quenched the two films, and PET-MAD relaxed them, and then, with every mass set to 25 u, melted the middle of the stack at 5000 K, held it at 3200 K for 4.5 ps, cooled it to 1400 K in 9 ps and then to 100 K, and relaxed it. r²SCAN at 500 eV (PAW, Γ point, dipole correction) then relaxed it for up to 12 steps, towards 0.12 eV/Å. Atoms tagged 0 stayed where the potentials put them, and those tagged 2 moved as one body. The undoped stacks' and crystalline oxides' values were calculated beforehand in the DFT code, with the same PAW files. A threshold shift is the vacuum step of a blank, which is the same stack with a layer of HfO₂, less this stack's.", "check_against_measurements": "This method missed its check: for six elements, differences between mean shifts were 0.32 V off, where 0.25 was allowed and predicting no change gives 0.44. That supports a large change's direction, and not its size. The other quantities are unchecked. No measured shift was compared for Ra. No measured shift was compared for Zr.", "limits": "There is no silicon channel, gate metal or fixed charge, and the layer was put at the interface by hand. The potentials have no explicit long-range electrostatics. PET-MAD's energies favour large dipoles more than r²SCAN's do, so it probably exaggerates differences between layers. The slab's free faces can set its gap. The melt's height is fixed by an assumed volume for each oxide, which the added thickness mostly repeats.", "note": "This is one small glass. Its step scatters from glass to glass by 0.6 to 1.2 V, depending on the layer, so only the mean of many is a prediction. A state's shares are as the DFT code divides it among the atoms, and another division would give other shares.", "zero_of_the_shifts": "The blank only adds HfO₂ to HfO₂, which should shift nothing, yet its vacuum step lies 0.26 ± 0.05 V from that of the stack with no layer, for an unknown cause. So the zero of these shifts is unsure by about that much, and those from the blank were mostly more negative than the measured ones.", "threshold_shift_of_all_cells_V": {"mean": -0.737, "standard_error": 0.071, "cells": 128, "mean_from_the_stack_with_no_layer": -0.472}, "r2SCAN": {"vacuum_step_hafnia_less_silica_eV": -1.897, "slab_gap_eV": 3.657, "highest_filled_state_shares": {"O": 0.95, "Si": 0.05, "Hf": 0.0, "Zr": 0.0, "Ra": 0.01}, "lowest_empty_state_shares": {"O": 0.4, "Si": 0.0, "Hf": 0.37, "Zr": 0.2, "Ra": 0.03}, "threshold_shift_V": 0.039, "largest_force_left_eV_per_angstrom": 0.089, "dopants": {"Ra": {"effective_coordination_number": 7.13, "oxygen_bond_angstrom": 2.879, "share_of_its_oxygens_on_Si": 0.31, "share_of_its_oxygens_on_Hf": 0.73}, "Zr": {"effective_coordination_number": 5.0, "oxygen_bond_angstrom": 2.077, "share_of_its_oxygens_on_Si": 0.44, "share_of_its_oxygens_on_Hf": 0.56}}, "Si_O_Si_bridges": 42, "oxygens_on_one_Si": 12, "O_O_bonds": 0}, "structure_from_the_learned_potentials": {"cell_angstrom": [10.5, 10.5, 30.0], "elements": "O O Si O Si O O O O O Si Si O O O O O O O Si O O Si O O O O O Si O O O O Si O Si O Si O O Si O O O Si O O O Si O Si Si Si Si Si O O O O O O O O O Si Si Si Si O Si O Si Hf O O O Hf Hf O O O O O O Hf Hf O O O O O O O O O O O O O O O Hf Hf O O Hf Hf O O Hf Hf O O O Hf O O Hf Hf Hf O Hf O O O O O Hf O O Hf Hf O Hf O O O O Hf Hf O O Hf Hf Zr O O Ra Zr O Zr Ra O O O Ra O O O O Zr O Ra O", "tags": "00010011011110000011101100110101000001010110010010111111110011111000000011221221212122212111122122222211211112222122112211212112221121111212111211111111111111111111", "positions_angstrom": [[3.497, 2.172, 6.439], [4.709, 10.22, 8.766], [0.591, 2.062, 8.801], [7.328, 2.501, 9.419], [2.102, 1.363, 6.449], [1.678, 7.81, 5.341], [0.796, 2.149, 10.404], [2.987, 3.493, 11.338], [9.574, 1.588, 8.457], [8.554, 0.615, 10.774], [6.955, 3.986, 9.897], [9.376, 5.183, 11.611], [5.683, 3.968, 10.944], [1.025, 2.388, 5.783], [9.637, 4.157, 6.532], [4.038, 8.484, 5.993], [7.383, 0.137, 8.408], [5.687, 0.768, 6.599], [5.142, 8.219, 10.622], [4.285, 4.566, 11.462], [9.674, 6.553, 10.793], [10.448, 8.305, 9.074], [4.542, 1.016, 9.719], [0.344, 4.547, 11.892], [1.365, 6.654, 7.722], [8.922, 6.267, 8.152], [7.763, 7.954, 9.771], [2.405, 7.903, 9.992], [2.509, 8.99, 6.099], [7.196, 9.203, 11.998], [2.26, 10.498, 5.574], [3.023, 1.078, 10.14], [4.19, 7.248, 8.37], [8.236, 1.189, 9.276], [9.948, 6.637, 5.806], [6.011, 10.142, 7.74], [7.526, 5.428, 6.112], [3.942, 7.347, 9.94], [5.747, 3.474, 6.514], [4.024, 5.012, 13.036], [4.978, 2.168, 7.053], [8.781, 5.255, 13.113], [1.01, 0.293, 14.812], [4.911, 2.234, 8.696], [9.001, 5.64, 6.66], [8.3, 4.418, 10.676], [5.216, 6.1, 6.474], [1.629, 1.094, 7.997], [10.354, 9.778, 14.261], [0.963, 3.523, 8.161], [8.114, 5.593, 14.53], [9.204, 7.267, 9.412], [5.416, 1.063, 12.768], [2.222, 2.003, 11.16], [6.744, 7.916, 11.054], [3.874, 5.869, 10.605], [1.954, 3.115, 14.26], [2.175, 1.234, 12.544], [6.573, 4.87, 8.566], [2.074, 9.091, 7.652], [7.023, 1.028, 13.032], [5.347, 1.03, 11.131], [9.317, 10.42, 13.223], [4.515, 10.431, 13.544], [8.058, 0.064, 12.211], [6.244, 4.941, 6.959], [4.938, 7.596, 7.001], [1.471, 7.997, 8.647], [6.199, 8.6, 7.274], [1.042, 6.544, 6.122], [1.518, 5.007, 5.839], [0.704, 3.779, 6.558], [9.735, 9.06, 20.558], [3.594, 2.244, 15.997], [6.374, 6.449, 22.844], [9.874, 3.926, 22.654], [6.271, 4.18, 20.391], [8.124, 5.334, 23.136], [8.12, 9.213, 24.59], [8.142, 10.346, 20.928], [6.374, 3.924, 22.652], [10.164, 5.243, 18.846], [2.874, 6.448, 22.846], [9.841, 9.309, 15.799], [4.623, 5.334, 23.136], [1.122, 0.086, 23.122], [8.127, 6.774, 24.656], [8.15, 4.718, 20.871], [9.873, 1.205, 22.836], [4.629, 10.199, 20.969], [1.22, 5.861, 14.582], [2.979, 2.372, 19.136], [5.945, 3.163, 16.691], [4.621, 9.214, 24.594], [4.624, 6.773, 24.659], [9.856, 2.372, 19.236], [6.371, 9.177, 22.64], [4.622, 3.96, 24.605], [9.874, 6.451, 22.834], [4.621, 1.518, 24.651], [9.874, 9.18, 22.638], [6.374, 7.923, 24.226], [4.29, 9.205, 17.596], [6.142, 9.018, 18.675], [2.874, 9.174, 22.64], [10.322, 7.122, 15.256], [10.017, 3.956, 20.445], [1.164, 2.677, 20.888], [8.242, 7.213, 14.832], [1.122, 5.334, 23.135], [9.874, 7.922, 24.221], [1.124, 3.96, 24.607], [1.123, 1.517, 24.653], [5.096, 7.536, 16.74], [2.874, 7.923, 24.227], [2.873, 1.201, 22.834], [1.195, 5.217, 20.921], [4.584, 2.178, 17.79], [9.874, 2.667, 24.234], [6.373, 2.667, 24.232], [5.915, 5.378, 18.778], [1.17, 1.189, 19.472], [8.122, 3.96, 24.608], [5.929, 2.544, 19.42], [2.872, 3.924, 22.651], [4.508, 4.797, 21.03], [10.247, 9.897, 18.778], [4.622, 0.085, 23.12], [1.119, 6.773, 24.656], [6.373, 1.201, 22.838], [6.24, 8.759, 20.614], [2.742, 3.893, 20.525], [8.123, 1.518, 24.654], [3.026, 8.92, 20.563], [1.138, 10.374, 21.016], [8.18, 7.829, 20.257], [1.063, 7.887, 20.365], [1.122, 9.213, 24.593], [1.228, 6.514, 18.976], [8.123, 0.088, 23.121], [9.239, 5.191, 15.686], [2.664, 5.035, 18.745], [4.293, 6.025, 17.807], [2.873, 2.667, 24.23], [2.908, 1.088, 14.4], [0.399, 8.344, 13.77], [6.644, 6.669, 12.002], [7.895, 6.79, 17.814], [5.005, 3.78, 15.078], [0.58, 7.384, 17.169], [1.861, 4.664, 13.16], [5.229, 7.643, 13.945], [4.601, 7.659, 20.687], [3.106, 7.579, 18.498], [3.875, 5.062, 16.137], [7.85, 0.862, 18.34], [2.664, 10.04, 18.812], [6.606, 5.051, 14.718], [1.027, 1.198, 17.396], [5.226, 0.45, 17.363], [1.086, 9.819, 16.951], [4.793, 2.377, 13.527], [0.84, 3.716, 16.556], [2.972, 9.671, 16.104]]}, "structure_after_r2SCAN": {"cell_angstrom": [10.5, 10.5, 30.0], "elements": "O O Si O Si O O O O O Si Si O O O O O O O Si O O Si O O O O O Si O O O O Si O Si O Si O O Si O O O Si O O O Si O Si Si Si Si Si O O O O O O O O O Si Si Si Si O Si O Si Hf O O O Hf Hf O O O O O O Hf Hf O O O O O O O O O O O O O O O Hf Hf O O Hf Hf O O Hf Hf O O O Hf O O Hf Hf Hf O Hf O O O O O Hf O O Hf Hf O Hf O O O O Hf Hf O O Hf Hf Zr O O Ra Zr O Zr Ra O O O Ra O O O O Zr O Ra O", "tags": "00010011011110000011101100110101000001010110010010111111110011111000000011221221212122212111122122222211211112222122112211212112221121111212111211111111111111111111", "positions_angstrom": [[3.497, 2.172, 6.439], [4.709, 10.22, 8.766], [0.591, 2.062, 8.801], [7.316, 2.491, 9.401], [2.102, 1.363, 6.449], [1.678, 7.81, 5.341], [0.795, 2.138, 10.4], [3.004, 3.473, 11.282], [9.574, 1.588, 8.457], [8.551, 0.612, 10.755], [6.961, 3.977, 9.879], [9.376, 5.186, 11.543], [5.697, 3.96, 10.928], [1.025, 2.388, 5.783], [9.637, 4.157, 6.532], [4.038, 8.484, 5.993], [7.383, 0.137, 8.408], [5.687, 0.768, 6.599], [5.122, 8.204, 10.642], [4.288, 4.552, 11.408], [9.632, 6.592, 10.784], [10.448, 8.305, 9.074], [4.542, 1.016, 9.712], [0.351, 4.558, 11.751], [1.365, 6.654, 7.722], [8.922, 6.267, 8.152], [7.748, 7.994, 9.725], [2.403, 7.9, 9.992], [2.509, 8.99, 6.099], [7.162, 9.211, 11.974], [2.26, 10.498, 5.574], [3.021, 1.058, 10.115], [4.19, 7.248, 8.37], [8.236, 1.189, 9.276], [9.948, 6.637, 5.806], [6.011, 10.142, 7.74], [7.526, 5.428, 6.112], [3.937, 7.342, 9.933], [5.747, 3.474, 6.514], [4.027, 5.039, 12.966], [4.978, 2.168, 7.053], [8.795, 5.214, 13.046], [0.986, 0.401, 14.732], [4.911, 2.234, 8.696], [9.001, 5.64, 6.66], [8.328, 4.398, 10.607], [5.216, 6.1, 6.474], [1.629, 1.094, 7.997], [10.376, 9.857, 14.164], [0.963, 3.523, 8.161], [8.113, 5.709, 14.41], [9.187, 7.292, 9.392], [5.42, 1.108, 12.749], [2.227, 1.984, 11.139], [6.748, 7.92, 11.018], [3.859, 5.844, 10.545], [1.91, 3.159, 14.102], [2.204, 1.2, 12.51], [6.573, 4.87, 8.566], [2.074, 9.091, 7.652], [7.026, 1.053, 13.011], [5.355, 1.034, 11.113], [9.31, 10.458, 13.147], [4.536, 10.498, 13.549], [8.025, 0.068, 12.176], [6.244, 4.941, 6.959], [4.938, 7.596, 7.001], [1.471, 7.997, 8.647], [6.199, 8.6, 7.274], [1.042, 6.544, 6.122], [1.518, 5.007, 5.839], [0.704, 3.779, 6.558], [9.711, 9.26, 20.351], [3.558, 2.447, 15.89], [6.344, 6.587, 22.639], [9.844, 4.064, 22.449], [6.25, 4.347, 20.172], [8.093, 5.471, 22.931], [8.089, 9.35, 24.385], [8.091, 10.504, 20.745], [6.344, 4.062, 22.448], [10.146, 5.417, 18.66], [2.843, 6.586, 22.641], [9.813, 9.405, 15.68], [4.593, 5.472, 22.931], [1.092, 0.224, 22.917], [8.096, 6.912, 24.451], [8.119, 4.887, 20.677], [9.842, 1.343, 22.631], [4.589, 10.403, 20.772], [1.204, 5.922, 14.445], [2.957, 2.54, 18.951], [5.974, 3.254, 16.502], [4.591, 9.351, 24.389], [4.593, 6.911, 24.454], [9.826, 2.544, 19.031], [6.34, 9.314, 22.436], [4.591, 4.098, 24.4], [9.843, 6.589, 22.629], [4.591, 1.656, 24.446], [9.843, 9.317, 22.434], [6.344, 8.061, 24.022], [4.304, 9.378, 17.426], [6.2, 9.257, 18.432], [2.843, 9.312, 22.435], [10.335, 7.204, 15.12], [9.974, 4.13, 20.224], [1.128, 2.858, 20.688], [8.276, 7.337, 14.602], [1.092, 5.472, 22.93], [9.843, 8.059, 24.016], [1.094, 4.098, 24.402], [1.092, 1.655, 24.448], [5.08, 7.711, 16.572], [2.843, 8.06, 24.022], [2.842, 1.338, 22.63], [1.176, 5.384, 20.734], [4.598, 2.331, 17.637], [9.843, 2.805, 24.029], [6.342, 2.804, 24.028], [5.889, 5.522, 18.562], [1.124, 1.374, 19.281], [8.092, 4.097, 24.404], [5.962, 2.702, 19.228], [2.841, 4.062, 22.446], [4.483, 4.952, 20.827], [10.233, 10.099, 18.583], [4.591, 0.222, 22.916], [1.088, 6.91, 24.452], [6.342, 1.339, 22.633], [6.309, 9.038, 20.366], [2.716, 4.053, 20.324], [8.092, 1.655, 24.45], [3.041, 9.073, 20.354], [1.089, 10.561, 20.826], [8.186, 8.014, 20.05], [1.027, 8.067, 20.182], [1.091, 9.35, 24.388], [1.211, 6.676, 18.815], [8.092, 0.225, 22.916], [9.209, 5.343, 15.602], [2.644, 5.204, 18.558], [4.273, 6.2, 17.625], [2.843, 2.804, 24.026], [2.921, 1.158, 14.372], [0.494, 8.451, 13.683], [6.689, 6.636, 11.911], [7.881, 7.0, 17.607], [5.012, 3.923, 14.929], [0.59, 7.521, 17.017], [1.847, 4.707, 13.039], [5.13, 7.68, 13.809], [4.666, 7.89, 20.423], [3.09, 7.753, 18.343], [3.877, 5.23, 15.966], [7.902, 1.059, 17.868], [2.667, 10.21, 18.627], [6.59, 5.216, 14.616], [1.012, 1.355, 17.21], [5.212, 0.622, 17.14], [1.073, 9.974, 16.806], [4.807, 2.453, 13.442], [0.946, 3.886, 16.453], [2.986, 9.868, 15.939]]}, "run_times": ["melt and quench of 2 cells with the learned potential PET-MAD, 64 runs (164 atoms): 1,951 to 5,797 s each on 4 vCPUs (AMD EPYC, Intel Xeon).", "r²SCAN relaxation, 128 runs (164 atoms): 260 to 1,866 s each on 16 vCPUs (AMD EPYC, Intel Xeon).", "HSE06 single point, 4 runs (164 atoms): 632 to 1,075 s each on 16 vCPUs (AMD EPYC, Intel Xeon)."]}